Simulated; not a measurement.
{"formula": "Rb2NaHoF6", "space_group": "I4/m", "property": "point defect", "of": {"defect": "O on F's site", "site": ["F", "4e", 0, 0, 0.2569]}, "method": {"name": "HSE06 supercell at one k-point, with the atoms held where r²SCAN left them after a search in PBEsol, and corrected for its size", "program": "VASP 6.6.1, with our DFT code for the band gap and the permittivities, and pydefect 0.10.1 for the correction"}, "notes": ["Each charge's spin was chosen at a k-point that splits degenerate levels, and in PBEsol unless another came close there, so a higher one may be the true one. Only the nearest neighbours are listed, so longer bonds may be left out.", "The remaining notes are on the crystal's structure and ground state.", "Ho is calculated as trivalent, with its 4f electrons held in the core, so their moment and levels are left out. Its PAW file is pslibrary's, regenerated with an added f projector that was set by agreement with VASP.", "The gap in r²SCAN is usually too narrow, but the 4f levels that are left out, above all Pr's and Tb's, can really lie inside a wide gap, and make the real one narrower still."], "caution": "Some of these results are doubtful; see the notes after them.", "structure": {"cell": {"a": 6.21, "c": 8.842}, "sites": [["Rb", "4d", 0, 0.5, 0.25], ["Na", "2a", 0, 0, 0], ["Ho", "2b", 0, 0, 0.5], ["F", "4e", 0, 0, 0.2569], ["F", "8h", 0.2311, 0.2824, 0]], "relaxed_in": "r²SCAN", "starting_structure": "a calculated one from the Materials Project"}, "values": {"host_band_gap_eV": 8.89, "stable_charges": [2, 1, 0, -1], "transition_levels": [{"charges": "+2/+1", "above_valence_band_eV": 0.7, "below_conduction_band_eV": 8.19}, {"charges": "+1/0", "above_valence_band_eV": 2.01, "below_conduction_band_eV": 6.88}, {"charges": "0/-1", "above_valence_band_eV": 4.8, "below_conduction_band_eV": 4.09}]}, "ground_state": {"method": "r²SCAN", "program": "our DFT code", "energy_above_hull_meV_per_atom": 0, "magnetic_order_without_4f_moments": "none"}, "notes_on_the_results": {"notes": ["Charges from +3 to −1 were calculated, in a supercell of 60 atoms whose images lie 10.8 Å apart. There, at one mean-value k-point, away from Γ, VASP relaxed 22 defect structures with PBEsol, and then, with r²SCAN, the best at each charge that the defect held. A relaxation stops, often at its first step in the second functional, once it is predicted to gain under 4 meV more in the first or 8 meV in the second, and that gain is counted. One that runs out of steps may have up to 50 meV left. The size correction (after Kumagai and Oba) uses a static permittivity of 8.1 to 9.1 by axis. Of two sites it is on the one that is lowest at a charge of −1, by 0.03 eV in PBEsol. Its other charges were started only there, and on another site its levels may differ.", "VASP then ran HSE06 on four of the defect's structures and on the perfect cell, with the atoms held. Those are the states that were stable in r²SCAN or might become so, and the hybrid hasn't tested any other charge. The valence-band top is the perfect cell's highest level, moved by r²SCAN's step from its k-point to the true top, and the gap of 8.9 eV is HSE06's by our DFT code. The 4f electrons of Ho are held in the core, so any band edge, level or trapping that they would bring is left out.", "As the Fermi level rises through the gap, the defect's charge goes from +2 to +1, then 0, then −1. (+2/+1) lies 0.70 eV above the valence-band top and 8.19 eV below the conduction-band bottom. (+1/0) lies 2.01 eV above the valence-band top and 6.88 eV below the conduction-band bottom. (0/−1) lies 4.80 eV above the valence-band top and 4.09 eV below the conduction-band bottom.", "Counting from the valence-band top, the study from r²SCAN's energies, in the same gap, has (+2/+1) at 0.74 eV; (+1/0) at 2.04 eV; (0/−1) at 4.71 eV.", "At a charge of −1, it has 1 Ho at 2.01 Å and 1 Na at 2.25 Å, where F had 1 Ho at 2.15 Å and 1 Na at 2.27 Å. At a charge of 0, with one unpaired electron and 94% of the atoms' spin on one O, it has 1 Ho at 2.24 Å and 1 Na at 2.31 Å, where F had 1 Ho at 2.15 Å and 1 Na at 2.27 Å. At a charge of +1, with two unpaired electrons and 92% of the atoms' spin on one O, it has 1 Na at 2.32 Å, 1 Ho at 2.50 Å and 4 Rb at 3.28 Å, where F had 1 Ho at 2.15 Å, 1 Na at 2.27 Å and 4 Rb at 3.11 Å. At a charge of +2, with one unpaired electron and 82% of the atoms' spin on one O, it has 1 F at 1.41 Å and 1 Na at 2.31 Å, where F had 1 Ho at 2.15 Å and 1 Na at 2.27 Å (of which 1 Ho is now 2.56 Å away), and one F atom has moved 2.2 Å towards the defect's site.", "At a charge of +2, HSE06 leaves a force of 1.6 eV/Å, net of any in the perfect cell, on an atom, so that state might gain up to some tenths of an eV by relaxing.", "In r²SCAN another spin lay about as low at a charge of +1. The hybrid wasn't run with that spin, so such a charge may be more stable than it seems here.", "In the study in r²SCAN, the last hole at a charge of +2 and +1 is bound hardly more deeply, if at all, than one that traps itself in the perfect crystal, which gains 1.89 eV with its self-interaction avoided. So it may belong or pass to the host, and those charges may not be stable. HSE06 often makes so wide a gap too narrow, by a few tenths of an eV or, in the widest, by over 2 eV, so levels may lie further from one edge or both than is given, and one just inside the true gap may be missed."], "on_the_method": {"known_error": "Only two deep acceptors' levels were checked, which were 0.06 and 0.13 eV deeper than measured."}}, "run_times": {"this_property": ["Our DFT code, r²SCAN single point (10 atoms, 4×4×4 k-mesh): 11 s on 4 vCPUs (Intel Xeon).", "Our DFT code, HSE06 single point with band energies (10 atoms, 3×3×3 k-mesh, bands at 3 k-points): 26 s on 16 vCPUs (Intel Xeon).", "Our DFT code, r²SCAN single point with band energies (10 atoms, 5×5×5 k-mesh, bands at 4 k-points): 11 s on 4 vCPUs (Intel Xeon).", "Our DFT code, r²SCAN DFPT Γ-point phonons, permittivity and Born charges with their ground state (10 atoms, 4×4×4 k-mesh): 1.8 min on 16 vCPUs (AMD EPYC).", "pydefect, finite-size charge corrections, 27 runs: 2 to 4 s each on 4 vCPUs, summing to 68 s.", "Its runs, timed or not, include those on the perfect crystal, and the semilocal search for the defect's structures."]}}